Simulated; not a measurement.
{"formula": "PbO", "space_group": "Imm2", "property": "spin–orbit splittings at the band edges", "method": {"name": "r²SCAN with spin–orbit coupling", "program": "dft", "known_error": "In our tests on 11 semiconductors with no atom heavier than tellurium, r²SCAN's split-off energies were typically 5% under the measured ones (in Carrier and Wei, arXiv:cond-mat/0403409), while its gaps are usually too narrow, and its spin splittings have had only one test against measurement (Sakano et al., arXiv:1205.3005)."}, "notes": ["The bands, and so the gap, were made self-consistent with spin–orbit coupling, with no atom moved.", "Coordinates of k are in the reciprocal axes of the conventional cell.", "The remaining notes are on the crystal's structure and ground state.", "The gap in r²SCAN+rVV10 is typically 20 to 30% too narrow, by our tests."], "caution": "The crystal's structure or ground state is in some doubt; see the notes after the results.", "structure": {"cell": {"a": 3.546, "b": 13.837, "c": 4.684}, "sites": [["Pb", "2a", 0, 0, 0], ["Pb", "4d", 0, 0.3434, -0.0018], ["O", "2b", 0, 0.5, 0.2117], ["O", "4d", 0, 0.1674, 0.8023]], "relaxed_in": "r²SCAN+rVV10", "starting_structure": "a calculated one from the Alexandria database"}, "values": {"r²SCAN_gap_without_the_coupling_eV": 1.46, "r²SCAN_gap_with_the_coupling_eV": 1.38, "valence_top_at": "near k = (0.28, 0.01, 0)", "conduction_bottom_at": "near k = (0.49, 0.51, 0)", "valence_spin_splitting_meV": 60, "conduction_spin_splitting_meV": 19, "conduction_spin_splitting_coefficient_α_eV_Å": 0.51}, "measured": ["Measured on PbO (tetragonal, P4/nmm): band gap 1.9 eV (indirect).", "Measured on PbO (phase not stated): band gap 1.9 eV (298 K).", "Measured on PbO (phase not stated): band gap 2.0 eV (indirect)."], "ground_state": {"method": "r²SCAN+rVV10", "program": "dft", "energy_above_hull_meV_per_atom": 109, "magnetic_order": "none"}, "notes_on_the_results": {"notes": ["Without the coupling, neither edge is a threefold level that lies clear of the other bands, so no split-off energy is given.", "Spins at the valence edge: the band's two branches lie 60 meV apart. The edge is a valley away from the k-points at which time reversal makes them meet, so it has no linear coefficient. Of such points the band comes nearest to the edge at the zone-boundary point k = (0, 0.5, 0.5), 314 meV lower, near which its branches part by 2αk, with α of 0.18 eV Å roughly along [0 1 −2], 0.08 along [1 0 0], and next to nothing at right angles to both.", "Spins at the conduction edge: the band's two branches lie 19 meV apart. The edge lies 0.019 Å⁻¹ from the zone-boundary point k = (0.5, 0.5, 0), where time reversal makes them meet, and 5.0 meV lower than the band there. Near that point they part by 2αk, with a linear coefficient α of 0.51 eV Å roughly along [1 0 0], 0.13 along [0 0 1], and next to nothing at right angles to both. The spins keep mostly to one axis, roughly along [3 1 0]. Their component along it makes up 94% of their squared length, with each direction of k weighted by its splitting squared. The points that are equivalent to it, or nearly, have other axes, and over them all the share is 65%. Rashba's pattern makes up 40% of the spins' squared length, with the same weights.", "The remaining notes are on the crystal's structure and ground state.", "The crystal lies 109 meV per atom above another structure of this formula, a measured one (COD 9012701) in space group P4/nmm."]}, "run_times": {"this_property": ["r²SCAN single point, 2 runs (6 atoms): 7 s (80 k-points) and 16 s (384 k-points) on 4 vCPUs (Intel Xeon).", "r²SCAN single point with band energies, 3 runs (6 atoms, 80 k-points): from 8 s (bands at 11 k-points) to 19 s (bands at 106 k-points) on 4 vCPUs (Intel Xeon), summing to 36 s.", "r²SCAN+SOC single point with band energies (6 atoms, 80 k-points, with a search for the band edges over many further k-points): 20 s on 16 vCPUs (Intel Xeon).", "Together these used 9.3 vCPU-minutes."]}}